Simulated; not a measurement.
{"formula": "BaSb3", "space_group": "C2/m", "property": "relaxed structure and formation energy", "method": {"name": "r²SCAN+rVV10", "program": "dft", "known_error": "On compounds with a large volume per atom in our tests, it missed measured formation enthalpies by 0.06 eV per atom and volumes by 1.7% on average."}, "notes": ["A learned potential took the relaxation's first steps, and DFT finished it. No distortion of lower symmetry was looked for, except any that an order of spins or orbitals brings, so the crystal may be unstable against one.", "The values with spin–orbit coupling rest on a further run, with no atom moved. All the others leave it out.", "The hull is built from a list of measured and predicted phases of these elements, in the same method. Most of those were relaxed by a learned potential and then loosely by DFT, which in a few left the potential's cell as it was.", "The states at the Fermi level are averaged over about 0.1 eV.", "A label such as Sb1 counts that element's sites, in the structure's order.", "The formation energy is relative to bcc Ba and rhombohedral Sb."], "structure": {"cell": {"a": 10.832, "b": 8.56, "c": 6.502, "beta": 112.53}, "sites": [["Ba", "4i", 0.1637, 0, 0.323], ["Sb", "4i", 0.4877, 0, 0.7732], ["Sb", "8j", 0.138, 0.2217, 0.7984]], "relaxed_in": "r²SCAN+rVV10", "before_relaxation": {"source": "a calculated one from the Materials Project", "space_group": "C2/m", "cell": {"a": 10.952, "b": 8.669, "c": 6.577, "beta": 112.66}, "sites": [["Ba", "4i", 0.1647, 0, 0.324], ["Sb", "4i", 0.4898, 0, 0.7759], ["Sb", "8j", 0.1377, 0.2239, 0.8]]}}, "values": {"formation_energy_eV_per_atom": -0.695, "energy_above_hull_meV_per_atom": 0, "cohesive_energy_eV_per_atom": 3.35, "band_gap_eV": 0.0, "states_at_fermi_level_per_eV_per_atom": 0.12, "unenhanced_sommerfeld_coefficient_mJ_per_K2_per_mol_of_atoms": 0.29, "density_g_per_cm3": 6.0, "volume_Å3_per_atom": 34.8, "magnetic_order": "none", "formation_energy_with_spin_orbit_eV_per_atom": -0.697, "band_gap_with_spin_orbit_eV": 0.0, "states_at_fermi_level_with_spin_orbit_per_eV_per_atom": 0.12, "dimensions_of_bonding": 3, "is_polar": false, "nearest_neighbours_Å": {"Sb–Sb": 2.85, "Ba–Sb": 3.49}, "neighbours": {"Ba": "9 Sb at 3.49 to 3.82 Å [1 more Sb at 4.06 Å]", "Sb1": "3 Sb at 2.86 Å and 1 Ba at 3.61 Å [1 more Ba at 4.06 Å]", "Sb2": "2 Sb at 2.85 and 2.86 Å (100° apart) and 4 Ba at 3.49 to 3.82 Å [2 more Sb at 3.80 to 3.89 Å]"}, "lowest_mixture_of_other_formulas": [{"formula": "BaSb2", "space_group": "P2_1/m", "share_of_atoms": 0.75, "formation_energy_eV_per_atom": -0.903, "structure_is_from": "the Materials Project"}, {"formula": "Sb", "share_of_atoms": 0.25}], "energy_above_that_mixture_meV_per_atom": -18}, "notes_on_the_results": {"notes": ["Learned potentials relaxed some other structures of this formula and put them higher, and DFT didn't calculate them. The nearest are in space groups P2_1/c and Pm-3m, and are estimated to lie about 95 and 190 meV per atom higher.", "The relaxed crystal is itself among the listed phases, one from the Materials Project, and the Materials Project or the COD lists a sample in its space group.", "No moments survive from a start with parallel spins.", "It has no gap, as the valence and conduction bands overlap, by at least 0.66 eV.", "With spin–orbit coupling it has no gap, as the valence and conduction bands overlap by at least 0.60 eV. Without it there is none, as they overlap by at least 0.66 eV. The two overlaps come from different k-points, so a change in them needn't all be the coupling's."]}, "run_times": {"relaxation_and_ground_state": ["r²SCAN+rVV10 single point, 4 runs (8 atoms): from 17 s (120 k-points, light settings) to 44 s (120 k-points, spin-polarised, light settings) on 4 vCPUs, summing to 2.1 min.", "r²SCAN+rVV10 relaxation (8 atoms, 147 k-points, 6 steps): 10 s on one H100 GPU.", "r²SCAN+rVV10 single point with band energies (8 atoms, 175 k-points, bands at 258 k-points): 6 s on one H100 GPU.", "r²SCAN+rVV10 single point with band energies (8 atoms, 175 k-points, bands at 38 k-points): 35 s on 4 vCPUs (Intel Xeon 6975P-C).", "r²SCAN+rVV10 single point with band energies (8 atoms, 175 k-points, bands at 30 k-points): 11 s on 16 vCPUs (Intel Xeon).", "r²SCAN+rVV10 single point with density of states (8 atoms, 75 k-points, 600-point k-mesh for the density of states): 28 s on 4 vCPUs (AMD EPYC).", "r²SCAN+rVV10+SOC single point with density of states (8 atoms, 75 k-points, 600-point k-mesh for the density of states): 1.8 min on 16 vCPUs (AMD EPYC).", "r²SCAN+rVV10+SOC single point with band energies (8 atoms, 75 k-points, bands at 13 k-points): 5 s on one H100 GPU.", "Together these used 45 vCPU-minutes and 22 s of an H100."]}}